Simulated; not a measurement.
{"series": "Al(dmap)Cl* (dmap is 1-dimethylamino-2-propoxide, C5H12NO), on the clean faces of conductors", "what_changes": "the face", "about": "These values are gathered from the members' own records, and the series may have further members that aren't given here. A pair of members is compared in the methods that have both. The methods disagree on it if two put it in opposite orders, each by more than any stated margin, and it's otherwise too close to tell if one is within that margin. Signs are counted likewise. A percentage is null where the mean size is within the margin. Agreement between methods doesn't show that they're right.", "quantities": [{"quantity": "the energy of Al(solid) + 5 CH4(g) + H2O(g) + NH3(g) + HCl(g) → Al(dmap)Cl* + 7 H2(g), in eV", "methods_and_checks": ["Plane-wave PAW DFT. rev-vdW-DF2 made the structures and vibrations, from starts that learned potentials proposed, and r²SCAN+rVV10, optB88-vdW and RPBE are single points on those structures. optB88-vdW is close kin to rev-vdW-DF2, so their agreement shows little, and RPBE has no dispersion, so it binds large fragments too weakly. A star marks what is adsorbed. Each fragment is alone in its cell on a clean face, where a film that grows is crowded and rough. Energies are electronic, with no zero-point energy unless they say so. Against 9 binding energies of H, O and small molecules on Ru, Rh and Ir, derived from measurements, the mean absolute error was 0.33 eV (29% of the mean size) in rev-vdW-DF2, 0.49 (43%) in r²SCAN+rVV10, 0.33 (29%) in optB88-vdW and 0.29 (25%) in RPBE. In rev-vdW-DF2, all of them were too strong. RPBE's error is mostly that of NH₃ and two alkanes, which it binds too weakly or not at all. In rev-vdW-DF2, 7 differences between them of over 0.2 eV (0.61 on average) were 25% off, and 100% had the right sign. So rev-vdW-DF2 missed our pass mark (0.2 eV and 25%, with differences under 50% off and 85% right in sign). Trends between faces are barely tested. No measured case had a halogen, a precursor or a large ligand, or was on Mo or a compound. In all 26 whole reactions that were checked against tabulated enthalpies (of metal halides, carbonyls and RuO₄), all four methods put the way from the gaseous precursor to the film too far uphill, by a mean 1.6 to 1.9 eV a molecule (47% to 57% of the mean size). Their spread doesn't show this error, and how it's shared among the steps is unknown."], "members": [{"member": "NiAl(100)", "rev-vdW-DF2": -0.25, "r²SCAN+rVV10": 0.06, "optB88-vdW": -0.6, "RPBE": 2.51}, {"member": "NiAl(110)", "rev-vdW-DF2": -0.03, "r²SCAN+rVV10": 0.21, "optB88-vdW": -0.4, "RPBE": 2.71}, {"member": "Ni₂Al₃(10-11)", "rev-vdW-DF2": 0.09, "r²SCAN+rVV10": 0.48, "optB88-vdW": -0.32, "RPBE": 2.65}, {"member": "η₂-CuAl(001)", "rev-vdW-DF2": 0.1, "r²SCAN+rVV10": 0.47, "optB88-vdW": -0.34, "RPBE": 2.83}, {"member": "θ-CuAl₂(001)", "rev-vdW-DF2": 0.36, "r²SCAN+rVV10": 0.74, "optB88-vdW": -0.04, "RPBE": 2.85}, {"member": "θ-CuAl₂(101)", "rev-vdW-DF2": 0.26, "r²SCAN+rVV10": 0.38, "optB88-vdW": -0.1, "RPBE": 2.86}], "agreement": {"margin": 0.05, "all methods but RPBE": {"on_each_member's_sign": {"agree": 0, "disagree": 5, "too_close_to_tell": 1}, "on_each_pair's_order": {"agree": 12, "disagree": 2, "too_close_to_tell": 1}}, "all methods": {"on_each_member's_sign": {"agree": 0, "disagree": 5, "too_close_to_tell": 1}, "on_each_pair's_order": {"agree": 9, "disagree": 3, "too_close_to_tell": 3}}, "r²SCAN+rVV10 against rev-vdW-DF2": {"on_each_member's_sign": {"agree": 4, "disagree": 1, "too_close_to_tell": 1}, "on_each_pair's_order": {"agree": 12, "disagree": 2, "too_close_to_tell": 1}, "mean_difference": 0.302, "mean_absolute_difference_as_percent_of_the_mean_size": 166.1, "mean_absolute_difference_in_changes_between_members_as_percent_of_their_mean_size": 46.6}, "optB88-vdW against rev-vdW-DF2": {"on_each_member's_sign": {"agree": 1, "disagree": 3, "too_close_to_tell": 2}, "on_each_pair's_order": {"agree": 14, "disagree": 0, "too_close_to_tell": 1}, "mean_difference": -0.388, "mean_absolute_difference_as_percent_of_the_mean_size": 213.8, "mean_absolute_difference_in_changes_between_members_as_percent_of_their_mean_size": 16.0}, "RPBE against rev-vdW-DF2": {"on_each_member's_sign": {"agree": 4, "disagree": 1, "too_close_to_tell": 1}, "on_each_pair's_order": {"agree": 10, "disagree": 1, "too_close_to_tell": 4}, "mean_difference": 2.65, "mean_absolute_difference_as_percent_of_the_mean_size": 1456.9, "mean_absolute_difference_in_changes_between_members_as_percent_of_their_mean_size": 51.4}}}]}